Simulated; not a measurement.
{"formula": "K2B6H6", "space_group": "Fm-3m", "property": "Seebeck coefficient against doping and temperature", "of": {"carriers": "electrons"}, "method": {"name": "Boltzmann equation at a constant relaxation time, on r²SCAN's bands with spin–orbit coupling", "program": "The DFT code and BoltzTraP2 26.3.1", "known_error": "In our only tests with gaps over 1 eV in r²SCAN, on three oxides and TiCoSb, whose gaps reach 2.2 eV, it fell short of all 14 measured coefficients, typically by a third."}, "notes": ["BoltzTraP2 interpolated the bands from 88 k-points that symmetry leaves distinct, and misses further points near the edges by about 2 meV.", "Each mass is that of one parabolic band with as many electrons and the same conductivity or Seebeck coefficient.", "While one sign of carrier conducts, the coefficient depends on how the relaxation time changes with energy, and not on its length. The second set of values has scattering in proportion to the density of states, which in doped crystals missed measurements by more, nearly always falling short, and sometimes had the wrong sign.", "Doping only moves the Fermi level in the static crystal's bands, which is crude at 10²¹ per cm³. Phonon drag and polarons are left out, and whether the crystal can be so doped or so heated isn't calculated.", "The remaining notes are on the crystal's structure and ground state.", "The gap in r²SCAN is typically 20 to 30% too narrow, by our tests."], "values": {"net_doping_per_cm3": [1e+18, 1e+19, 1e+20, 1e+21], "seebeck_coefficient_microvolt_per_K": {"300 K": [-600, -403, -214, -87], "600 K": [-721, -523, -329, -167], "900 K": [-797, -598, -402, -221]}, "seebeck_coefficient_with_scattering_by_density_of_states_microvolt_per_K": {"300 K": [-538, -341, -156, -19], "600 K": [-635, -437, -243, -80], "900 K": [-711, -513, -318, -148]}, "conductivity_over_relaxation_time_1e18_per_ohm_m_s": {"300 K": [0.025, 0.25, 2.4, 20], "600 K": [0.021, 0.21, 2.0, 18], "900 K": [0.017, 0.17, 1.7, 16]}, "fermi_level_above_the_conduction_band_bottom_eV": {"300 K": [-0.12, -0.06, 0.01, 0.13], "600 K": [-0.3, -0.18, -0.06, 0.1], "900 K": [-0.51, -0.33, -0.15, 0.05]}, "conductivity_mass_in_electron_masses": {"300 K": [1.1, 1.1, 1.2, 1.4], "600 K": [1.4, 1.4, 1.4, 1.6], "900 K": [1.6, 1.6, 1.6, 1.8]}, "seebeck_mass_in_electron_masses": {"300 K": [2.3, 2.3, 2.3, 3.1], "600 K": [2.9, 2.9, 3.0, 3.6], "900 K": [3.5, 3.5, 3.5, 3.8]}, "highest_power_factor_over_relaxation_time_1e10_W_per_m_K2_s": {"300 K": 15, "600 K": 49, "900 K": 77}, "doping_at_that_power_factor_per_cm3": {"300 K": 1e+21, "600 K": 1e+21, "900 K": 1e+21}, "seebeck_coefficient_at_that_power_factor_microvolt_per_K": {"300 K": -87, "600 K": -167, "900 K": -221}, "with_a_coefficient_of_at_least_100_microvolt_per_K": {"highest_power_factor_over_relaxation_time_1e10_W_per_m_K2_s": {"300 K": 14}, "doping_at_that_power_factor_per_cm3": {"300 K": 6e+20}, "seebeck_coefficient_at_that_power_factor_microvolt_per_K": {"300 K": -101}}, "gap_of_these_bands_eV": 5.32}, "structure": {"cell": {"a": 8.782}, "sites": [["K", "8c", 0.25, 0.25, 0.25], ["B", "24e", 0.1387, 0, 0], ["H", "24e", 0.2755, 0, 0]], "relaxed_in": "r²SCAN", "starting_structure": "a measured one from the Crystallography Open Database"}, "ground_state": {"method": "r²SCAN", "program": "dft", "energy_above_hull_meV_per_atom": 33, "magnetic_order": "none"}, "notes_on_the_results": {"notes": ["The bands have a gap of 5.32 eV, against a gap of 5.32 eV without spin–orbit coupling.", "Within 0.3 eV of their bottom, the conduction bands have minima at X (3 valleys) and at Γ (one valley, 0.21 eV higher). Valleys with a barrier of under 15 meV between them count as one.", "The highest power factor is sought among the dopings of 10¹⁷ to 10²¹ per cm³ that give the coefficient the carriers' own sign, and leave the Fermi level within 0.5 eV of the gap. At 300, 600 and 900 K it is still rising at one of those limits. At 300 K its coefficient is under 100 μV/K in size, so the carriers' own conduction of heat would leave a poor thermoelectric."]}, "run_times": {"this_property": ["r²SCAN+SOC single point with band energies, 3 runs (14 atoms, 4×4×4 k-mesh): from 5 s (bands at 71 k-points) to 12 s (bands at 16 k-points) on 16 vCPUs, summing to 25 s.", "BoltzTraP2, band interpolation and Boltzmann transport (14 atoms, 7 bands, 88 irreducible k-points): 4 s on 4 vCPUs (AMD EPYC).", "BoltzTraP2, band interpolation and search for valleys (14 atoms, 7 bands, 88 irreducible k-points): 2 s on 4 vCPUs (AMD EPYC).", "Together these used 7.1 vCPU-minutes."]}}